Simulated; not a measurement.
{"formula": "ZrSe2", "space_group": "P-3m1", "property": "the optical frequencies, with the atoms that move in each", "method": {"name": "lattice dynamics at Γ, starting from the crystal as relaxed in HSE06", "program": "our DFT code", "run_in": "HSE06", "as_run": ["Our DFT code calculated the vibrations at Γ by perturbation theory in HSE06, for the relaxed crystal."], "in_general": "The harmonic frequencies at the zone centre of the primitive cell are calculated in the ground state's own method and magnetic order, for a metal or an insulator. They leave out the longitudinal shift, anharmonicity and the rest of the zone, so they can't show that a crystal is stable. Against 15 or more crystals' measurements, r²SCAN's and HSE06's highest frequency was typically 2 or 3% off, more if soft. Our DFT code gives the force constants, or VASP the forces on displaced atoms, from which our own scripts take them. The scripts impose the crystal's symmetry and the acoustic sum rule, and find the modes."}, "notes": ["Our DFT code calculated the vibrations at Γ by perturbation theory in HSE06, for the relaxed crystal."], "structure": {"cell": {"a": 3.797, "c": 6.774}, "sites": [["Zr", "1a", 0, 0, 0], ["Se", "2d", "1/3", "2/3", 0.2303]], "relaxed_in": "HSE06", "starting_structure": "a calculated one from the Materials Project"}, "values": {"lowest_optical_vibration_at_Γ_in_cm⁻¹": 110, "highest_vibration_at_Γ_without_the_longitudinal_shift_in_cm⁻¹": 259}, "notes_on_the_results": {"notes": ["Optical vibrations at Γ in cm⁻¹, each with the element that has the largest share of its kinetic energy: 110 (×2, 63% Zr), 146 (×2, 100% Se), 191 (100% Se), 259 (63% Zr). In a polar crystal these are the transverse frequencies.", "Each element's frequency in cm⁻¹, if one of its atoms moved in every primitive cell, all in step, with the other atoms held, as a root mean square over sites and directions: Zr 139 and Se 137. That leaves out the forces between an atom and its own copies, the nearest 3.8 Å away, so an atom that moved alone could be far faster. The root mean square of all the frequencies at Γ, with the three acoustic ones as zero, is 138 cm⁻¹."]}, "run_times": {"this_calculation": ["Our DFT code, HSE06 DFPT Γ-point phonons with their ground state (3 atoms, 320 k-points): 2.8 min on 32 vCPUs (AMD EPYC)."]}}